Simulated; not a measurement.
{"formula": "Cu6NbVSe8", "space_group": "P-42m", "property": "elastic stiffness", "method": {"name": "r²SCAN, from the stresses under strains of about 1% with the atoms relaxed, at 0 K", "program": "dft", "known_error": "In our tests of r²SCAN on semiconductors and insulators without moments, the bulk modulus was typically 6% from the measured one (167 crystals), and the shear modulus 4%, mostly too high (57)."}, "notes": ["The constants are the independent ones, in Voigt's notation, with x along a and y in the plane of a and b.", "The first three moduli are a polycrystal's, as Hill's means of Reuss's and Voigt's bounds, and they give the sound speeds and the Debye temperature. The hydrostatic bulk modulus is a single crystal's, in the limit of zero pressure. The minimum conductivity is Cahill's estimate of what vibrations alone would carry in the same solid fully disordered, at high temperature, and isn't the crystal's.", "An elastically stable crystal can still have unstable vibrations.", "The remaining notes are on the crystal's structure and ground state.", "r²SCAN puts Cu's and Ag's filled d levels too high, so such a compound's gap is typically 0.6 to 1.1 eV too narrow, and can close."], "values": {"bulk_modulus_GPa": 39.0, "shear_modulus_GPa": 24.3, "young_modulus_GPa": 60.4, "poisson_ratio": 0.24, "elastically_stable": true, "elastic_constants_GPa": {"C11": 81.1, "C12": 18.0, "C13": 17.9, "C33": 80.9, "C44": 20.3, "C66": 20.5}, "density_g_per_cm3": 5.41, "hydrostatic_bulk_modulus_GPa": 39.0, "bulk_modulus_bounds_GPa": [39.0, 39.0], "shear_modulus_bounds_GPa": [23.8, 24.8], "universal_anisotropy_index": 0.23, "bulk_over_shear_modulus": 1.6, "young_moduli_along_x_y_z_GPa": [74.6, 74.6, 74.4], "linear_compressibilities_along_x_y_z_per_TPa": [8.54, 8.54, 8.58], "longitudinal_sound_speed_km_per_s": 3.63, "transverse_sound_speed_km_per_s": 2.12, "mean_sound_speed_km_per_s": 2.35, "debye_temperature_K": 249, "minimum_lattice_thermal_conductivity_W_per_m_K": 0.55}, "structure": {"cell": {"a": 5.624, "c": 11.238}, "sites": [["Cu", "2e", 0.5, 0, 0], ["Cu", "2f", 0.5, 0, 0.5], ["Cu", "2g", 0, 0, 0.2523], ["Nb", "1a", 0, 0, 0], ["V", "1c", 0, 0, 0.5], ["Se", "4n", 0.2414, 0.2414, 0.38], ["Se", "4n", 0.2509, 0.2509, 0.8738]], "relaxed_in": "r²SCAN", "starting_structure": "a calculated one from the Materials Project"}, "ground_state": {"method": "r²SCAN", "program": "dft", "energy_above_hull_meV_per_atom": 0, "magnetic_order": "none"}, "run_times": {"this_property": ["r²SCAN relaxation in a fixed cell for the elastic constants, 5 runs (16 atoms, 75 k-points): from 16 s (3 steps) to 42 s (5 steps) on 16 vCPUs (AMD EPYC), summing to 2.8 min."]}}